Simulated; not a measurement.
{"formula": "C12H14N2O6S", "space_group": "C2/c", "property": "effective masses", "method": {"name": "r²SCAN+rVV10 without spin–orbit coupling or phonons, as the bare bands' conductivity masses, averaged over each edge's carriers at 300 K", "program": "The DFT code and BoltzTraP2 26.3.1"}, "notes": ["A carrier's mass is the harmonic mean over directions.", "The distance to the next band is the least at one k-point, among the states within 0.1 eV of the edge.", "Values are capped at 50 mₑ. A heavier mass is only rough, and the interpolation's noise can make it far too light.", "Coordinates of k are in the reciprocal axes of the conventional cell.", "The remaining notes are on the crystal's structure and ground state.", "In a crystal of molecules, the gap in r²SCAN+rVV10 was typically 35 to 45% narrower than by G₀W₀ in our tests."], "structure": {"cell": {"a": 14.441, "b": 8.75, "c": 11.002, "beta": 109.99}, "sites": [["C", "8f", 0.0308, 0.0997, 0.3148], ["C", "8f", 0.0305, 0.372, 0.3143], ["C", "8f", 0.0621, 0.2356, 0.3811], ["C", "8f", 0.1105, 0.0908, 0.988], ["C", "8f", 0.1883, 0.2947, 0.1241], ["C", "8f", 0.1946, 0.4655, 0.1162], ["H", "8f", 0.054, 0.4796, 0.3638], ["H", "8f", 0.1088, 0.2344, 0.4815], ["H", "8f", 0.123, 0.4818, 0.6001], ["H", "8f", 0.1551, 0.259, 0.1949], ["H", "8f", 0.2213, 0.5001, 0.0386], ["H", "8f", 0.2456, 0.4924, 0.7081], ["H", "8f", 0.2405, 0.2614, 0.854], ["O", "8f", 0.071, 0.2685, 0.7126], ["O", "8f", 0.1249, 0.2405, 0.9967], ["O", "8f", 0.1412, -0.0016, 0.074], ["N", "8f", 0.0545, 0.0505, 0.8614], ["S", "4e", 0, 0.8139, 0.25]], "relaxed_in": "r²SCAN+rVV10", "starting_structure": "a measured one from the Crystallography Open Database"}, "values": {"electron_mass_mₑ": 3.9, "electron_masses_by_direction_mₑ": {"along c": 2.0, "along b": 4.9, "normal to the bc plane": 16}, "electron_density_of_states_mass_mₑ": 4.3, "effective_density_of_conduction_states_at_300_K_per_cm3": 2.2e+20, "conduction_bottom_at": "Γ", "distance_to_the_next_conduction_band_eV": 0.0, "hole_mass_mₑ": 7.2, "hole_masses_by_direction_mₑ": {"along b": 2.6, "along c": 39, "normal to the bc plane": "over 50"}, "hole_density_of_states_mass_mₑ": 11, "effective_density_of_valence_states_at_300_K_per_cm3": 8.5e+20, "valence_top_at": "near k = (0, 0.5, 0)", "distance_to_the_next_valence_band_eV": 0.0}, "ground_state": {"method": "r²SCAN+rVV10", "program": "dft", "energy_above_hull_meV_per_atom": 240, "magnetic_order": "none"}, "notes_on_the_results": {"notes": ["Holes, whose edge lies at a point near k = (0, 0.5, 0): 2.56 mₑ along b, 39.2 along c and 800 normal to the bc plane, with a harmonic mean of 7.18. Their density-of-states mass, with all bands and valleys, is 10.5 mₑ. At the edge's own wavevector, the next band lies 0.05 eV lower. Among the states within 0.1 eV of the edge, that vertical distance falls to zero."], "on_the_method": {"known_error": "We have no test on crystals of molecules or on bands as narrow as its electrons' and holes', whose masses depend strongly on the functional, and whose real carriers often hop as small polarons."}}, "run_times": {"this_property": ["r²SCAN+rVV10 single point with band energies, 5 runs (70 atoms, 18 k-points): from 26 s (bands at 30 k-points) to 95 s (bands at 320 k-points) on 16 vCPUs, summing to 5.0 min.", "BoltzTraP2, band interpolation and Boltzmann transport (70 atoms, 6 bands, 414 irreducible k-points): 5 s on 4 vCPUs (AMD EPYC).", "Together these used 81 vCPU-minutes."]}}